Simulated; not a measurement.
{"formula": "Y4Hf3O12", "space_group": "P-1", "property": "point defect", "of": {"defect": "Nb on Hf's site", "site": ["Hf", "2i", 0.4911, 0.9929, 0.7467]}, "method": {"name": "HSE06 supercell at one k-point, with the atoms held where r²SCAN left them after a search in PBEsol, and corrected for its size", "program": "VASP 6.6.1, with our DFT code for the band gap and the permittivities, and pydefect 0.10.1 for the correction"}, "notes": ["Where Nb has a partly filled d or f shell, its levels are less sure, since its structures and spins come from semilocal functionals, and a hybrid too can misplace such a shell.", "Each charge's spin was chosen at a k-point that splits degenerate levels, and in PBEsol unless another came close there, so a higher one may be the true one. Only the nearest neighbours are listed, so longer bonds may be left out.", "The remaining notes are on the crystal's structure and ground state.", "The gap in r²SCAN is typically 20 to 30% too narrow, by our tests."], "caution": "Some of these results are doubtful; see the notes after them.", "values": {"host_band_gap_eV": 6.12, "stable_charges": [1, 0, -1, -3], "further_charges_may_be_stable": true, "transition_levels": [{"charges": "+1/0", "above_valence_band_eV": 3.88, "below_conduction_band_eV": 2.23}, {"charges": "0/-1", "above_valence_band_eV": 4.8, "below_conduction_band_eV": 1.31}, {"charges": "-1/-3", "above_valence_band_eV": 5.39, "below_conduction_band_eV": 0.72}]}, "structure": {"cell": {"a": 6.336, "b": 6.432, "c": 12.714, "alpha": 99.26, "beta": 99.21, "gamma": 99.31}, "sites": [["Y", "2i", 0.1139, 0.1332, 0.4016], ["Y", "2i", 0.1909, 0.3888, 0.6822], ["Y", "2i", 0.2045, 0.3902, 0.1815], ["Y", "2i", 0.358, 0.6951, 0.9483], ["Hf", "2i", 0.1073, 0.1426, 0.9055], ["Hf", "2i", 0.3525, 0.6708, 0.4476], ["Hf", "2i", 0.4911, 0.9929, 0.7467], ["O", "2i", 0.0647, 0.8337, 0.9622], ["O", "2i", 0.0698, 0.4129, 0.8426], ["O", "2i", 0.0916, 0.8182, 0.4615], ["O", "2i", 0.0952, 0.4338, 0.343], ["O", "2i", 0.1796, 0.0545, 0.7165], ["O", "2i", 0.1851, 0.0328, 0.2039], ["O", "2i", 0.3132, 0.402, 0.028], ["O", "2i", 0.3287, 0.423, 0.534], ["O", "2i", 0.4223, 0.076, 0.9046], ["O", "2i", 0.4263, 0.7005, 0.2944], ["O", "2i", 0.4273, 0.6835, 0.7783], ["O", "2i", 0.476, 0.1161, 0.4106]], "relaxed_in": "r²SCAN", "starting_structure": "a guess, made by putting other elements into another crystal's structure, and relaxing or resizing it with learned potentials"}, "ground_state": {"method": "r²SCAN", "program": "our DFT code", "energy_above_hull_meV_per_atom": 10, "magnetic_order": "none"}, "notes_on_the_results": {"notes": ["Charges from +1 to −3 were calculated, in a supercell of 114 atoms whose images lie 9.7 Å apart. There, at one mean-value k-point, away from Γ, VASP relaxed 23 defect structures with PBEsol, and then, with r²SCAN, the best at each charge that the defect held. A relaxation stops, often at its first step in the second functional, once it is predicted to gain under 4 meV more in the first or 8 meV in the second, and that gain is counted. One that runs out of steps may have up to 50 meV left. The size correction (after Kumagai and Oba) uses a static permittivity of 17 to 21 by axis. Of three sites it is on the one that is lowest at a charge of +1, by 0.12 and 0.20 eV in PBEsol. Its other charges were started only there, and on another site its levels may differ.", "VASP then ran HSE06 on five of the defect's structures and on the perfect cell, with the atoms held. Those are the states that were stable in r²SCAN or might become so, with any other spin that lay lowest in PBEsol but that neither of the two could hold, and the hybrid hasn't tested any other charge. The valence-band top is the perfect cell's highest level, moved by r²SCAN's step from its k-point to the true top, and the gap of 6.1 eV is HSE06's by our DFT code. These values leave out spin–orbit coupling, which hardly changes the ground state's gap.", "As the Fermi level rises through the gap, the defect's charge goes from +1 to 0, then −1, then −3. (+1/0) lies 3.88 eV above the valence-band top and 2.23 eV below the conduction-band bottom. (0/−1) lies 4.80 eV above the valence-band top and 1.31 eV below the conduction-band bottom. (−1/−3) lies 5.39 eV above the valence-band top and 0.72 eV below the conduction-band bottom. It takes more than one electron at once, but there the charge −2 lies 0.07 eV higher, so near that a negative U isn't shown.", "Counting from the valence-band top, the study from r²SCAN's energies, in the same gap, has (+1/0) at 4.02 eV; (0/−1) at 4.85 eV; (−1/−3) at 5.30 eV.", "At a charge of +1, it has 6 O at 1.98 to 2.09 Å, where Hf had 6 O at 2.06 to 2.13 Å. At a charge of 0, with one unpaired electron and 91% of the atoms' spin on one Nb, it has 6 O at 2.01 to 2.16 Å, where Hf had 6 O at 2.06 to 2.13 Å. At a charge of −1, with two unpaired electrons and 91% of the atoms' spin on one Nb, it has 6 O at 2.13 to 2.23 Å, where Hf had 6 O at 2.06 to 2.13 Å. At a charge of −3, with two unpaired electrons and 87% of the atoms' spin on one Nb, it has 6 O at 2.19 to 2.38 Å, where Hf had 6 O at 2.06 to 2.13 Å, and lies 0.4 Å off the site.", "In the study in r²SCAN, the last electron at a charge of −3 is bound hardly more deeply, if at all, than one that traps itself in the perfect crystal, which gains 0.70 eV with its self-interaction avoided. So it may belong or pass to the host, and that charge may not be stable. HSE06 often makes so wide a gap too narrow, by a few tenths of an eV or, in the widest, by over 2 eV, so levels may lie further from one edge or both than is given, and one just inside the true gap may be missed.", "The remaining notes are on the crystal's structure and ground state.", "The crystal lies 10 meV per atom above another structure of this formula, one from our own calculations in space group P-1 too but with its atoms arranged differently."], "on_the_method": {"known_error": "Twenty donors' levels were 0.13 eV from measured ones on average, but the eight deeper than 0.1 eV were 0.3 off and the worst 1.2."}}, "run_times": {"this_property": ["Our DFT code, r²SCAN single point (38 atoms, 24 k-points): 10 s on 16 vCPUs (AMD EPYC).", "Our DFT code, HSE06 single point with band energies (38 atoms, 12 k-points, bands at 6 k-points): 7.8 min on 16 vCPUs (AMD EPYC).", "Our DFT code, r²SCAN single point with band energies (38 atoms, 50 k-points, bands at 4 k-points): 20 s on 16 vCPUs (Intel Xeon).", "Our DFT code, r²SCAN DFPT Γ-point phonons, permittivity and Born charges with their ground state (38 atoms, 24 k-points, further k-points of its own for the field's response): 3.6 min on 16 vCPUs (AMD EPYC).", "pydefect, finite-size charge corrections, 28 runs: 2 to 3 s each on 4 vCPUs (AMD EPYC), summing to 67 s.", "Its runs, timed or not, include those on the perfect crystal, and the semilocal search for the defect's structures."]}}